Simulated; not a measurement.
{"formula": "Cd7P10", "space_group": "Fdd2", "property": "refractive index and optical absorption", "method": {"name": "r²SCAN by independent particles, moved to HSE06's gap, without excitons, local fields, phonons or spin–orbit coupling", "program": "dft", "known_error": "In our tests on 54 crystals with direct gaps over 1.2 eV, it missed the refractive index measured below the gap by 3% on average, while Abbe numbers were about a quarter too high, and absorption near the edge was often only half the measured."}, "notes": ["The onsets share the error of HSE06's gap. In our tests on 150 semiconductors to which it gave 1 to 4 eV, HSE06 missed the measured gap by 0.3 eV on average, and was up to about 1 eV too narrow in ionic ones.", "The remaining notes are on the crystal's structure and ground state.", "The gap in r²SCAN is typically 20 to 30% too narrow, by our tests."], "caution": "Some of these results are doubtful; see the notes after them.", "values": {"refractive_index_at_long_wavelengths": 3.26, "electronic_permittivity": 10.6, "refractive_index_at_589_nm": 3.96, "refractive_index_at_589_nm_by_polarisation": {"along a": 3.99, "along b": 3.94, "along c": 3.95}, "birefringence_at_long_wavelengths": 0.053, "birefringence_at_589_nm": 0.04, "abbe_number": null, "onset_of_direct_absorption_at_1_per_μm_eV": 1.98, "onset_above_band_gap_eV": 0.23, "onset_of_direct_absorption_at_10_per_μm_eV": 2.41, "direct_absorption_at_589_nm_per_μm": 1.5, "efficiency_of_an_ideal_solar_cell_0.5_μm_thick_by_direct_absorption_percent": 20.5}, "structure": {"cell": {"a": 23.102, "b": 27.709, "c": 4.645}, "sites": [["Cd", "8a", 0, 0, 0], ["Cd", "16b", 0.0029, 0.201, 0.4763], ["Cd", "16b", 0.117, 0.2879, 0.6587], ["Cd", "16b", 0.1192, 0.4184, 0.2796], ["P", "16b", 0.0338, 0.1339, 0.8369], ["P", "16b", 0.0367, 0.0642, 0.6321], ["P", "16b", 0.0417, 0.4365, 0.8641], ["P", "16b", 0.0445, 0.3701, 0.6096], ["P", "16b", 0.0822, 0.2484, 0.1998]], "relaxed_in": "r²SCAN", "starting_structure": "a measured one from the Crystallography Open Database"}, "ground_state": {"method": "r²SCAN", "program": "dft", "energy_above_hull_meV_per_atom": 21, "magnetic_order": "none"}, "notes_on_the_results": {"notes": ["Every transition is moved up by 0.40 eV, which makes the least direct gap 1.85 eV, as in HSE06. The band gap in HSE06 is 1.76 eV, and without phonons nothing is absorbed between the two.", "The transition across r²SCAN's least direct gap, at Γ, is allowed: its Kane energy 2|p|²/m is 1.52 eV, as a mean over polarisations (0.00 along a, 1.3 along b and 3.2 along c). That is summed over the 2 transitions within about 0.03 eV of the lowest.", "Some polarisation reaches 1 per μm at 1.89 eV, and at 2.13 eV all of them do, a spread of 0.25 eV. By axis, it is first reached at 2.13 eV along a, 2.00 eV along b and 1.89 eV along c.", "Up to 9 eV, the mean ε₂, smoothed by 0.1 eV, has a peak of 17 at 3.8 eV.", "Light of 589 nm lies above the direct gap, so the index there is the real part of a complex one, which we haven't tested and which can change fast with the wavelength. The mean index rises by 0.6122 from 656 to 486 nm, for an Abbe number of 4.8, which doesn't count, since the crystal absorbs at or near those wavelengths.", "Sunlight (AM1.5G) offers 20.9 mA/cm² above the band gap of 1.76 eV, of which a film 500 nm thick on a mirror, with no reflection at its front, absorbs 15.4 by direct transitions. With only the radiative loss of a perfect absorber with that gap, a film's efficiency would be 20.5%."]}, "run_times": {"this_property": ["HSE06 single point with band energies (34 atoms, 10 k-points, bands at 6 k-points): 96 s on 32 vCPUs (Intel Xeon).", "r²SCAN single point with independent-particle optics (34 atoms, 36 k-points, 18-point k-mesh for the optics, 329 bands, k·p interpolation between the k-points): 85 s on 16 vCPUs (AMD EPYC).", "r²SCAN single point with independent-particle optics (34 atoms, 36 k-points, 1 k-point for the optics, 49 empty bands): 51 s on 16 vCPUs (AMD EPYC).", "Together these used 87 vCPU-minutes."]}}